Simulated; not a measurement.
{"formula": "Na2CrSiO4(CO3)", "space_group": "P2_1/m", "property": "orbital make-up of the electronic states", "method": {"name": "r²SCAN+U (U = 1 eV on Cr), with Löwdin's projections of the states", "program": "our DFT code", "known_error": "In our tests on eleven compounds of Cr to Ni, VASP's U, which acts on other orbitals than our DFT code's, gave the d states 1 to 9 points more of the valence edge, in one made the lowest empty state another band's, and moved the d states' centre up by up to 0.4 eV and the anion's p down by up to 0.6 in the five where those were compared, while another choice of orbitals often changes a share by 10 to 60% of itself."}, "notes": ["Our DFT code projects the states on free atoms' orbitals, made orthogonal by Löwdin's method, and our own script averages over energy, so counts and shares are approximate.", "A shell's centre is the mean energy of the middle 80% of its filled states, over all its element's atoms, and its marks are the means around their 10% and 90% points. Its count includes its share of the bonds, so a formally empty shell has one too.", "What a shell has below the lowest energy that is counted, as in the 2s bands of N, O and F, is left out, so its count can be short.", "Energies are from the valence-band top, and states are counted down to −12 eV. A shell may have gaps between its marks, so its centre is a mean and needn't be a level. Weight in a distant band can pull a mark far out, and the centre too.", "The U lowers the filled states of the shell that it acts on and raises the empty ones, so these figures depend on its size.", "The shares of the highest filled and the lowest empty state are means over any states that are degenerate with them. Those within 0.3 eV can differ, since a flatter band nearby can outweigh that state.", "The rest of the states lies in shells that aren't named, such as most elements' outer s, or in no orbital, as between the atoms. Most metals' empty p shells aren't projected on, so their neighbours' counts and shares take in part of that weight.", "The remaining notes are on the crystal's structure and ground state.", "r²SCAN+U can choose the wrong magnetic order, or give one to a crystal that really has none."], "caution": "The crystal's structure or ground state is in some doubt; see the notes after the results.", "values": {"filled_shells": {"Cr 3d": {"electrons_per_atom": 3.9, "centre_eV": -3.07, "lower_mark_eV": -6.3, "upper_mark_eV": -0.4}, "Si 3p": {"electrons_per_atom": 0.9, "centre_eV": -4.51, "lower_mark_eV": -5.8, "upper_mark_eV": -2.0}, "C 2p": {"electrons_per_atom": 1.4, "centre_eV": -6.22, "lower_mark_eV": -6.9, "upper_mark_eV": -4.5}, "O 2p": {"electrons_per_atom": 4.9, "centre_eV": -3.19, "lower_mark_eV": -6.7, "upper_mark_eV": -1.0}}, "shares_within_0.3_eV_of_the_valence_band_top_percent": {"O 2p": 56, "Cr 3d": 40, "the rest": 4}, "shares_within_0.3_eV_of_the_conduction_band_bottom_percent": {"Cr 3d": 60, "O 2p": 34, "Si 3p": 1, "the rest": 4}, "shares_of_the_highest_filled_state_percent": {"O 2p": 57, "Cr 3d": 39, "the rest": 3}, "shares_of_the_lowest_empty_state_percent": {"Cr 3d": 62, "O 2p": 30, "Si 3p": 3, "the rest": 5}, "other_spins_edge_below_the_valence_band_top_eV": 0.61, "other_spins_edge_above_the_conduction_band_bottom_eV": 1.75, "top_and_bottom_have_opposite_spins": false}, "structure": {"cell": {"a": 5.144, "b": 6.354, "c": 8.928, "beta": 91.31}, "sites": [["Na", "4f", 0.2431, 0.0117, 0.2651], ["Cr", "2e", 0.196, 0.25, 0.8487], ["Si", "2e", 0.7002, 0.25, 0.0725], ["C", "2e", 0.2766, 0.25, 0.5811], ["O", "2e", 0.0464, 0.25, 0.6395], ["O", "2e", 0.3173, 0.25, 0.4451], ["O", "2e", 0.3876, 0.25, 0.0409], ["O", "2e", 0.4618, 0.25, 0.6845], ["O", "2e", 0.8613, 0.25, 0.9167], ["O", "4f", 0.2156, 0.5422, 0.8313]], "relaxed_in": "r²SCAN+U (U = 1 eV on Cr)", "starting_structure": "a calculated one from the Materials Project"}, "ground_state": {"method": "r²SCAN+U", "program": "our DFT code", "energy_above_hull_meV_per_atom": 78, "magnetic_order": "ferromagnetic", "kind_of_order_is_decided_in_this_method": false}, "notes_on_the_results": {"notes": ["The remaining notes are on the crystal's structure and ground state.", "The magnetic order is undecided, since the lowest states are too close to rank with confidence.", "The electrons with a U may settle in several states, and this is the lowest that a search found in this cell.", "In our tests on oxides of tetravalent or pentavalent Cr, so narrow a gap in r²SCAN with a U was typically a quarter of HSE06's. So it may be several times too narrow, though the only one that we could set against measurement was too wide."]}, "run_times": {"this_property": ["Our DFT code, r²SCAN+U single point with density of states (24 atoms, 120 k-points, 693-point k-mesh for the density of states, spin-polarised): 2.9 min on 16 vCPUs (Intel Xeon)."]}}